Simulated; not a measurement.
{"formula": "CdSnP2", "space_group": "I-42d", "property": "surface energy and band edges", "of": {"face": "(1 0 3)", "termination": "half a plane of P, with Sn at 0.40 Å, P at 0.83 Å and Cd at 1.21 Å beneath it as cut"}, "method": {"name": "r²SCAN+rVV10 on a slab, with HSE06 for the band edges that are marked so", "program": "dft", "known_error": "In our tests on ten faces, ionisation energies were on average 0.4 eV off in HSE06 and 0.8 in r²SCAN, and up to 1.1 and 1.7 too low (MgO), and seven faces' affinities 0.3 and 0.4 eV off on average, and up to 0.9 and 1.2; the surface energy is untested."}, "notes": ["The cut leaves half of one plane on each side, and a face that ends in a whole plane can have very different values.", "The cut breaks 4.8 Cd–P (2.56 Å) and 4.8 Sn–P (2.52 Å) bonds per nm², for the two new faces together.", "The slab is bare and stoichiometric. A learned potential (PET-OMat) chose its cut and starting positions, from which r²SCAN+rVV10 relaxed it, with its middle held. A reconstruction may have been missed.", "The values leave out spin–orbit coupling."], "caution": "Some of these results are doubtful; see the notes after them.", "structure": {"cell": {"a": 5.911, "c": 11.551}, "sites": [["Cd", "4a", 0, 0, 0], ["Sn", "4b", 0, 0, 0.5], ["P", "8d", 0.2571, 0.25, 0.125]], "relaxed_in": "r²SCAN+rVV10", "starting_structure": "a calculated one from the Materials Project", "slab": {"atoms": 96, "thickness_A": 19.4, "surface_cell": {"a": 5.91, "b": 21.16, "gamma": 90.0}}}, "values": {"surface_energy_J_per_m2": 0.86, "ionisation_energy_eV": 5.08, "electron_affinity_eV": 4.26, "ionisation_energy_hse06_eV": 5.25, "electron_affinity_hse06_eV": 4.05, "gap_at_face_eV": 0.81, "tensile_surface_stress_averaged_over_directions_N_per_m": 1.0, "outer_atoms_move_out_from_slab_middle_A": {"P": -0.42}}, "measured": ["Measured on CdSnP2 (chalcopyrite, I-42d): electron affinity 4.41 eV."], "ground_state": {"method": "r²SCAN+rVV10", "program": "dft", "energy_above_hull_meV_per_atom": 0, "magnetic_order": "none"}, "notes_on_the_results": {"notes": ["Relaxing forms new P–P bonds of 2.24 Å.", "It moves P atoms by up to 1.4 Å, so the values are of a face that has rearranged, and may no longer end as it was cut.", "Another cut of this face, which the learned potential puts about as low or lower, wasn't calculated to the end or failed a check.", "The remaining notes are on the crystal's structure and ground state.", "At its size, the gap in r²SCAN+rVV10 is typically 20 to 40% too narrow, by our tests, and can be under half the real one."]}, "run_times": {"this_property": ["The learned potential PET-OMat, first guess at the structure, which DFT may not use (8 atoms): 10 s on 4 vCPUs (AMD EPYC).", "The learned potential PET-OMat, screening and relaxations of candidate slabs, 5 runs (at most 128 atoms): from 26 s (1 face) to 3.4 min (13 faces) on 16 vCPUs, summing to 6.3 min.", "r²SCAN+rVV10 relaxation in a fixed cell, 8 runs (cell with vacuum): from 99 s (24 atoms, 16 k-points, 3 steps) to 1.9 h (96 atoms, 8 k-points, 9 steps) on 16 vCPUs (AMD EPYC), summing to 4.0 h.", "r²SCAN+rVV10 single point, 24 runs: from 17 s (8 atoms, 1,200 k-points) to 30 min (64 atoms, 40 k-points, cell with vacuum) on 16 vCPUs, summing to 94 min.", "r²SCAN+rVV10 single point, 7 runs: from 17 s (8 atoms, 165 k-points) to 2.1 min (24 atoms, 9 k-points, cell with vacuum) on 4 vCPUs (AMD EPYC), summing to 5.0 min.", "r²SCAN+rVV10 single point with band energies, 4 runs (cell with vacuum): from 5.1 min (40 atoms, 16 k-points, bands at 20 k-points) to 22 min (96 atoms, 10 k-points, bands at 13 k-points) on 16 vCPUs, summing to 49 min.", "r²SCAN+rVV10 single point with band energies, 2 runs (8 atoms, bands at 1 k-point): 13 s (75 k-points) and 14 s (5×5×5 k-mesh) on 4 vCPUs (AMD EPYC).", "HSE06 single point, 3 runs: from 16 s (8 atoms, 75 k-points) to 46 min (48 atoms, 6 k-points, cell with vacuum) on 16 vCPUs (AMD EPYC), summing to 53 min.", "HSE06 single point (64 atoms, 3 k-points, cell with vacuum): 43 min on 32 vCPUs (AMD EPYC).", "HSE06 single point, unfinished (48 atoms, 6 k-points, cell with vacuum): 5.0 h on 16 vCPUs (AMD EPYC).", "Together these used 221 vCPU-hours.", "These runs were for 7 cuts of its faces together."]}}